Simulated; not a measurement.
{"formula": "AgGa(SeO4)2", "space_group": "C2/m", "property": "Seebeck coefficient against doping and temperature", "of": {"carriers": "electrons"}, "method": {"name": "Boltzmann equation at a constant relaxation time, on r²SCAN's bands with spin–orbit coupling", "program": "The DFT code and BoltzTraP2 26.3.1", "known_error": "In our only tests with gaps over 1 eV in r²SCAN, on three oxides and TiCoSb, whose gaps reach 2.2 eV, it fell short of all 14 measured coefficients, typically by a third."}, "notes": ["BoltzTraP2 interpolated the bands from 173 k-points that symmetry leaves distinct, and misses further points near the edges by about 1 meV.", "Each mass is that of one parabolic band with as many electrons and the same conductivity or Seebeck coefficient.", "The values without an axis are for grains of all orientations side by side. In so low a symmetry the axes are the conductivity's principal ones, which are found anew at each doping and temperature.", "While one sign of carrier conducts, the coefficient depends on how the relaxation time changes with energy, and not on its length. The second set of values has scattering in proportion to the density of states, which in doped crystals missed measurements by more, nearly always falling short, and sometimes had the wrong sign.", "The highest power factor is sought among the dopings of 10¹⁷ to 10²¹ per cm³ that give the coefficient the carriers' own sign, and leave the Fermi level within 0.5 eV of the gap.", "Doping only moves the Fermi level in the static crystal's bands, which is crude at 10²¹ per cm³. Phonon drag and polarons are left out, and whether the crystal can be so doped or so heated isn't calculated.", "The remaining notes are on the crystal's structure and ground state.", "r²SCAN puts Cu's and Ag's filled d levels too high, so such a compound's gap is typically 0.8 to 1.5 eV too narrow, and can close."], "caution": "Some of these results are doubtful; see the notes after them.", "values": {"net_doping_per_cm3": [1e+18, 1e+19, 1e+20, 1e+21], "seebeck_coefficient_microvolt_per_K": {"300 K": [-384, -195, -60, null], "600 K": [-475, -280, -111, null], "900 K": [-529, -332, -152, null]}, "seebeck_coefficient_with_scattering_by_density_of_states_microvolt_per_K": {"300 K": [-335, -153, -37, null], "600 K": [-425, -232, -74, null], "900 K": [-477, -281, -107, null]}, "seebeck_coefficient_by_axis_microvolt_per_K": {"best conducting": {"300 K": [-384, -196, -60, null], "600 K": [-475, -280, -112, null], "900 K": [-530, -333, -153, null]}, "second": {"300 K": [-384, -195, -60, null], "600 K": [-475, -280, -111, null], "900 K": [-528, -332, -152, null]}, "third": {"300 K": [-384, -195, -59, null], "600 K": [-474, -279, -110, null], "900 K": [-527, -331, -150, null]}}, "conductivity_over_relaxation_time_1e18_per_ohm_m_s": {"300 K": [0.066, 0.65, 6.1, null], "600 K": [0.063, 0.63, 6.0, null], "900 K": [0.061, 0.61, 5.9, null]}, "conductivity_over_relaxation_time_by_axis_1e18_per_ohm_m_s": {"best conducting": {"300 K": [0.083, 0.83, 7.8, null], "600 K": [0.081, 0.8, 7.7, null], "900 K": [0.078, 0.78, 7.5, null]}, "second": {"300 K": [0.06, 0.59, 5.6, null], "600 K": [0.058, 0.57, 5.5, null], "900 K": [0.056, 0.55, 5.3, null]}, "third": {"300 K": [0.054, 0.54, 5.0, null], "600 K": [0.052, 0.52, 4.9, null], "900 K": [0.05, 0.5, 4.8, null]}}, "fermi_level_above_the_conduction_band_bottom_eV": {"300 K": [-0.05, 0.02, 0.17, null], "600 K": [-0.16, -0.03, 0.16, null], "900 K": [-0.28, -0.1, 0.14, null]}, "conductivity_mass_in_electron_masses": {"300 K": [0.43, 0.43, 0.46, null], "600 K": [0.44, 0.45, 0.47, null], "900 K": [0.46, 0.46, 0.48, null]}, "seebeck_mass_in_electron_masses": {"300 K": [0.43, 0.43, 0.44, null], "600 K": [0.43, 0.43, 0.44, null], "900 K": [0.44, 0.44, 0.45, null]}, "highest_power_factor_over_relaxation_time_1e10_W_per_m_K2_s": {"300 K": 2.7, "600 K": 7.6, "900 K": 14}, "doping_at_that_power_factor_per_cm3": {"300 K": 2e+19, "600 K": 7e+19, "900 K": 1e+20}, "seebeck_coefficient_at_that_power_factor_microvolt_per_K": {"300 K": -135, "600 K": -135, "900 K": -136}, "gap_of_these_bands_eV": 1.78}, "structure": {"cell": {"a": 8.141, "b": 5.401, "c": 7.264, "beta": 87.43}, "sites": [["Ag", "2a", 0, 0, 0], ["Ga", "2c", 0, 0, 0.5], ["Se", "4i", 0.365, 0, 0.2829], ["O", "4i", 0.2361, 0, 0.4649], ["O", "4i", 0.2873, 0, 0.083], ["O", "8j", 0.0144, 0.2518, 0.699]], "relaxed_in": "r²SCAN", "starting_structure": "a calculated one, made by putting other elements into a structure from the Materials Project or the Crystallography Open Database and relaxing it with the learned potential PET-OMat"}, "ground_state": {"method": "r²SCAN", "program": "dft", "energy_above_hull_meV_per_atom": 0, "magnetic_order": "none"}, "notes_on_the_results": {"notes": ["The bands have a gap of 1.78 eV, against a gap of 1.83 eV without spin–orbit coupling.", "Within 0.3 eV of their bottom, the conduction bands have minima at Γ (one valley).", "A null Seebeck coefficient at one doping is where the Fermi level would lie over 0.5 eV beyond the gap, which wasn't calculated."]}, "run_times": {"this_property": ["r²SCAN+SOC single point with band energies, 3 runs (12 atoms, 64 k-points): from 12 s (bands at 46 k-points) to 21 s (bands at 95 k-points) on 16 vCPUs (AMD EPYC), summing to 50 s.", "BoltzTraP2, band interpolation and Boltzmann transport (12 atoms, 6 bands, 173 irreducible k-points): 6 s on 4 vCPUs (AMD EPYC).", "BoltzTraP2, band interpolation and search for valleys (12 atoms, 6 bands, 173 irreducible k-points): 4 s on 4 vCPUs (AMD EPYC).", "Together these used 14 vCPU-minutes."]}}